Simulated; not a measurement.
{"formula": "Li2PaSn3Se6", "space_group": "C2/m", "property": "relaxed structure and formation energy", "method": {"name": "r²SCAN+rVV10", "program": "dft", "known_error": "On compounds of Pa to Cm in our tests, with or without rVV10, it missed over 50 measured formation enthalpies by 0.07 to 0.08 eV per atom and 147 volumes by 2.2% on average. Its competing phases and elements may have used any of our builds. Put on one zero, their energies agreed within 0.13 meV per atom in nine of ten, but about one magnetic run in fifty ended in another state."}, "notes": ["A learned potential took the relaxation's first steps, and DFT finished it. No distortion of lower symmetry was looked for, except any that an order of spins or orbitals brings, so the crystal may be unstable against one.", "The values with spin–orbit coupling rest on a further run, with no atom moved and the spins started along c. All the others leave it out. With Pa to Cm we haven't tested the coupling's effect on the formation energy against measurement, and it can differ much between functionals and between programs.", "The hull is built from a list of measured and predicted phases of these elements, in the same method. Most of those were relaxed by a learned potential and then loosely by DFT, which in a few left the potential's cell as it was.", "In our tests the cohesive energies of Th to Cm missed by up to 1 eV per atom.", "A label such as Sn1 counts that element's sites, in the structure's order.", "Our list of phases has no other structure of this formula, so none was compared.", "Few compounds of Pa have been made, so a missing competing phase is likelier than usual.", "A partly filled 5f shell has several states in r²SCAN, and a calculation can end in one that is up to 0.1 eV per atom above the lowest, with another gap and another ranking of the magnetic orders.", "The moments on protactinium are the spins alone, without the orbital moment, which opposes the spin and is usually as large or larger. The real moments on protactinium, and their order, may be quite different, or they may vanish.", "Protactinium has no stable isotope, so this crystal is radioactive.", "Its gap is called direct or indirect in the zone of the magnetic cell, which is twice as large as the crystal's primitive cell and folds its bands. r²SCAN puts the filled 5f levels of protactinium too high and the empty ones too low, so the real gap may be much wider than r²SCAN's.", "With spin–orbit coupling a gap in r²SCAN+rVV10 is usually too narrow, so it needn't be nearer the real one than the gap without.", "r²SCAN+rVV10 can choose the wrong magnetic order, or give one to a crystal that really has none."], "caution": "Some of these results are doubtful; see the notes after them.", "structure": {"cell": {"a": 7.105, "b": 12.345, "c": 7.348, "beta": 108.2}, "sites": [["Li", "4g", 0, 0.3242, 0], ["Pa", "2a", 0, 0, 0], ["Sn", "2d", 0, 0.5, 0.5], ["Sn", "4h", 0, 0.1641, 0.5], ["Se", "4i", 0.2445, 0, 0.7542], ["Se", "8j", 0.2438, 0.1632, 0.2306]], "relaxed_in": "r²SCAN+rVV10", "before_relaxation": {"source": "a calculated one from the Alexandria database", "space_group": "C2/m", "cell": {"a": 7.171, "b": 12.481, "c": 7.395, "beta": 108.22}, "sites": [["Li", "4g", 0, 0.3215, 0], ["Pa", "2a", 0, 0, 0], ["Sn", "2d", 0, 0.5, 0.5], ["Sn", "4h", 0, 0.1633, 0.5], ["Se", "4i", 0.2433, 0, 0.7556], ["Se", "8j", 0.2427, 0.1621, 0.229]]}}, "values": {"formation_energy_eV_per_atom": -0.953, "energy_above_hull_meV_per_atom": 65, "cohesive_energy_eV_per_atom": 4.01, "band_gap_eV": 0.84, "gap_is_direct": false, "least_direct_gap_eV": 0.86, "density_g_per_cm3": 5.83, "volume_Å3_per_atom": 25.51, "magnetic_order": "antiferromagnetic", "kind_of_order_is_decided_in_this_method": false, "net_moment_μB_per_formula_unit": 0.0, "formation_energy_with_spin_orbit_eV_per_atom": -0.945, "band_gap_with_spin_orbit_eV": 0.67, "dimensions_of_bonding": 3, "is_polar": false, "nearest_neighbours_Å": {"Li–Se": 2.83, "Pa–Se": 2.85, "Sn–Se": 2.93}, "neighbours": {"Li": "6 Se (2 at 2.83, 2 at 2.85 and 2 at 3.04 Å) [LiSe₆ octahedron, angles 87 to 94°]", "Pa": "6 Se (4 at 2.85 and 2 at 2.87 Å) [PaSe₆ octahedron]", "Sn1": "6 Se (2 at 2.98 and 4 at 3.01 Å) [SnSe₆ octahedron, angles 84 to 96°]", "Sn2": "6 Se (2 at 2.93, 2 at 3.01 and 2 at 3.09 Å) [SnSe₆ octahedron, angles 86 to 95°]", "Se1": "1 Pa at 2.87 Å, 3 Sn (2 at 2.93 and 1 at 2.98 Å) and 2 Li at 3.04 Å", "Se2": "2 Li at 2.83 and 2.85 Å, 1 Pa at 2.85 Å and 3 Sn (2 at 3.01 and 1 at 3.09 Å)"}, "shortest_distances_of_other_pairs_Å": {"Li–Li": 4.0}, "lowest_mixture_of_other_formulas": [{"formula": "SnSe", "space_group": "Pnma", "share_of_atoms": 0.444, "formation_energy_eV_per_atom": -0.478, "structure_is_from": "the Materials Project"}, {"formula": "Li3PaSe4", "space_group": "P2/c", "share_of_atoms": 0.444, "formation_energy_eV_per_atom": -1.506, "structure_is_from": "Alexandria"}, {"formula": "PaSe2", "space_group": "Pnma", "share_of_atoms": 0.083, "formation_energy_eV_per_atom": -1.637, "structure_is_by_analogy": true}, {"formula": "Sn", "share_of_atoms": 0.028}], "energy_above_that_mixture_meV_per_atom": 65}, "notes_on_the_results": {"notes": ["Through its 6 Se, Li shares edges with 3 Li, 3 Pa and 6 Sn, and corners with 6 Sn. Through its 6 Se, Pa shares edges with 6 Li and 6 Sn, and corners with 6 Sn. Through its 6 Se, each Sn shares edges with 4 Li, 2 Pa and 6 Sn, and corners with 4 Li and 2 Pa.", "The formation energy is relative to bcc Li, tetragonal Pa, grey Sn and trigonal Se.", "The magnetic order is undecided, since the lowest states are too close to rank with confidence. The spins lie 7.1 Å or more apart and hardly couple, so they would be paramagnetic at all but the lowest temperatures.", "The gap depends on the order: in r²SCAN+rVV10 and on the same k-points, another state, with a net moment of 1.0 μB per formula unit, has a gap that is 0.09 eV narrower.", "Its band edges weren't searched for again with spin–orbit coupling, so its gap with that may be too wide."]}, "run_times": {"relaxation_and_ground_state": ["The learned potential PET-MAD, first guess at the structure, which DFT may not use (12 atoms): 10 s on 4 vCPUs (AMD EPYC).", "r²SCAN+rVV10 single point, 4 runs (12 atoms): from 35 s (40 k-points, spin-polarised) to 44 s (36 k-points, light settings) on 4 vCPUs (Intel Xeon), summing to 2.7 min.", "r²SCAN+rVV10 single point, 5 runs (24 atoms, spin-polarised): from 12 s (18 k-points, light settings) to 46 s (80 k-points) on 16 vCPUs (Intel Xeon), summing to 1.8 min.", "r²SCAN+rVV10 relaxation (12 atoms, 4×4×4 k-mesh, spin-polarised, 6 steps): 49 s on 16 vCPUs (Intel Xeon).", "r²SCAN+rVV10 single point, 4 runs (spin-polarised): from 39 s (24 atoms, 18 k-points, light settings) to 2.2 min (12 atoms, 192 k-points) on 16 vCPUs (Intel Xeon), summing to 5.1 min.", "r²SCAN+rVV10 single point (12 atoms, 36 k-points, spin-polarised, light settings): 44 s on 4 vCPUs (Intel Xeon).", "r²SCAN+rVV10 single point with band energies, 3 runs (24 atoms, spin-polarised): from 24 s (24 k-points, bands at 10 k-points) to 2.1 min (80 k-points, bands at 108 k-points) on 16 vCPUs (Intel Xeon), summing to 4.1 min.", "r²SCAN+rVV10+SOC single point with band energies (24 atoms, 24 k-points, bands at 10 k-points): 2.0 min on 16 vCPUs (Intel Xeon).", "Together these used 3.9 vCPU-hours."]}}